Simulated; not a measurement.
{"formula": "GaAl3N4", "space_group": "Cm", "property": "point defect", "of": {"defect": "Si on Al's site", "site": ["Al", "2a", 0.4992, 0, 0.4999]}, "method": {"name": "r²SCAN supercell at one k-point, searched from several starting structures in PBEsol, corrected for its size, and set against HSE06's band edges", "program": "VASP 6.6.1, with our DFT code for the band edges and the permittivity, and pydefect 0.10.1 for the correction", "known_error": "Twenty donors' levels were 0.15 eV from measured ones on average, but the seven deeper than 0.1 eV were 0.4 off and the worst 1.4; formation energies were 0.5 eV off for Schottky and Frenkel pairs, nearly all in halides, and a like calculation of neutral oxygen vacancies was 0.8 eV off."}, "notes": ["A DX centre isn't ruled out, since the search has missed that deep state of charge −1 in other such donors. Only the nearest neighbours are listed, so longer bonds may be left out. HSE06 often makes so wide a gap too narrow, by a few tenths of an eV or, in the widest, by over 2 eV, so levels may lie further from one edge or both than is given, and one just inside the true gap may be missed. The edges' error also passes into the formation energies of charged states, and of those with a shallow or localised carrier.", "The remaining notes are on the crystal's structure and ground state.", "The gap in r²SCAN is typically 20 to 30% too narrow, by our tests."], "caution": "Some of these results are doubtful; see the notes after them.", "structure": {"cell": {"a": 11.437, "b": 3.125, "c": 5.41, "beta": 118.23}, "sites": [["Ga", "2a", 0, 0, 0], ["Al", "2a", 0.2479, 0, 0.5825], ["Al", "2a", 0.4992, 0, 0.4999], ["Al", "2a", 0.7503, 0, 0.0836], ["N", "2a", 0.1937, 0, 0.1936], ["N", "2a", 0.4357, 0, 0.7633], ["N", "2a", 0.6886, 0, 0.6899], ["N", "2a", 0.9389, 0, 0.2791]], "relaxed_in": "r²SCAN", "starting_structure": "an ordered model of a disordered alloy, made by putting other elements into a structure from the Materials Project or the Crystallography Open Database and relaxing it with the learned potential PET-OMat"}, "values": {"host_band_gap_eV": 4.89, "stable_charges": [1, 0], "transition_levels": [{"charges": "+1/0", "above_valence_band_eV": 4.84, "below_conduction_band_eV": 0.05, "kind": "shallow donor"}], "formation_energy_with_fermi_level_at_valence_band_top_eV": {"+1": -2.62, "0": 2.21}, "formation_energy_with_fermi_level_in_mid_gap_eV": -0.18, "growth_for_these_energies": {"favours_the_defect": "most", "chemical_potentials_from_elements_at_0_K_eV": {"Si": -1.25, "Al": -1.96}, "in_equilibrium_with": ["elemental Ga", "solid Si₃N₄ from the Materials Project"]}}, "ground_state": {"method": "r²SCAN", "program": "our DFT code", "energy_above_hull_meV_per_atom": 5, "magnetic_order": "none"}, "notes_on_the_results": {"notes": ["Charges from +1 to −1 were calculated, in a supercell of 64 atoms whose images lie 9.7 Å apart. There, at one mean-value k-point, away from Γ, VASP relaxed eleven defect structures with PBEsol, and then, with r²SCAN, the best at each charge that the defect held. A relaxation stops, often at its first step in the second functional, once it is predicted to gain under 4 meV more in the first or 8 meV in the second, and that gain is counted. One that runs out of steps may have up to 50 meV left. The size correction (after Kumagai and Oba) uses a static permittivity of 8.1 to 9.4 by axis. Of three sites it is on the one that is lowest at a charge of +1, by 0.08 and 0.09 eV in PBEsol. Its other charges were started only there, and on another site its levels may differ.", "Aligned by the mean electrostatic potential, HSE06's valence-band top lies 0.64 eV below r²SCAN's, and its conduction-band bottom 0.14 eV above r²SCAN's, whose gap is 4.12 eV with the supercell's settings. Unless it is said below, a deep level stays put while those edges move, so its depth changes by that edge's shift.", "The level (+1/0) is shallow: no deeper state of its electron was found by a search that began in PBEsol, and a hydrogen-like model with a calculated band mass of 0.29 free-electron masses binds it by roughly 0.054 eV.", "At a charge of +1, it has 4 N at 1.78 Å, where Al had 4 N at 1.88 to 1.91 Å.", "These energies put the crystal 5 meV per atom above its competing phases of other formulas, which is within the functional's error, so it is taken as level with them, which narrows the chemical potentials' range or fixes them.", "With the Fermi level at the valence-band top, the formation energy is 8.19 eV at a charge of −1. By these runs that charge is never stable, and in a larger cell the defect may not keep it.", "N₂ is taken as no richer than at 1000 K and 1 bar, and all else is at 0 K. With the Fermi level less than 2.62 eV above the valence-band top its energy is below zero, so it would form until it had pushed the Fermi level back.", "Another form of this crystal is 3 meV per atom lower, so this one may be unstable to a distortion that this supercell can't hold."]}, "run_times": {"this_property": ["Our DFT code, r²SCAN single point (8 atoms, 120 k-points): 4 s on 4 vCPUs (Intel Xeon 6975P-C).", "Our DFT code, HSE06 single point (8 atoms, 72 k-points): 10 s on 16 vCPUs (AMD EPYC).", "Our DFT code, r²SCAN single point with band energies (8 atoms, 243 k-points, bands at 4 k-points): 7 s on 4 vCPUs (AMD EPYC 9R45).", "Our DFT code, r²SCAN DFPT Γ-point phonons, permittivity and Born charges with their ground state (8 atoms, 120 k-points, further k-points of its own for the field's response): 43 s on 4 vCPUs (Intel Xeon Platinum 8488C).", "pydefect, finite-size charge corrections, 13 runs: 2 to 3 s each on 4 vCPUs (AMD EPYC), summing to 28 s.", "Its runs, timed or not, include those on the perfect crystal, and any on an element, but not those behind its hull of competing phases."]}}